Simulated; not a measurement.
{"formula": "Sr2InNbO6", "space_group": "P2_1/c", "property": "point defect", "of": {"defect": "La on Sr's site"}, "method": {"name": "HSE06 supercell at one k-point, with the atoms held where r²SCAN left them after a search in PBEsol, and corrected for its size", "program": "VASP 6.6.1, with our DFT code for the band gap and the permittivities, and pydefect 0.10.1 for the correction", "known_error": "Twenty donors' levels were 0.13 eV from measured ones on average, but the eight deeper than 0.1 eV were 0.3 off and the worst 1.2."}, "notes": ["Charges from +1 to −1 were calculated, in a supercell of 80 atoms whose images lie 11.5 Å apart. There, at one mean-value k-point, away from Γ, VASP relaxed ten defect structures with PBEsol, and then, with r²SCAN, the best at each charge that the defect held. A relaxation stops, often at its first step in the second functional, once it is predicted to gain under 4 meV more in the first or 8 meV in the second, and that gain is counted. One that runs out of steps may have up to 50 meV left. The size correction (after Kumagai and Oba) uses a static permittivity of 23 to 26 by axis.", "Only the nearest neighbours are listed, so longer bonds may be left out.", "In such a compound of Nb, HSE06's gap may be too wide as well as too narrow, and the levels' depths err with it.", "The remaining notes are on the crystal's structure and ground state.", "In a wide-gap oxide of Ti, V, Nb, Ta, Mo or W, the gap in r²SCAN is typically 0 to 15% below the measured edge of absorption, by our tests."], "caution": "Some of these results are doubtful; see the notes after them.", "values": {"host_band_gap_eV": 5.28, "stable_charges": [1, 0], "further_charges_may_be_stable": true, "transition_levels": [{"charges": "+1/0", "above_valence_band_eV": 4.53, "below_conduction_band_eV": 0.75}]}, "structure": {"cell": {"a": 5.734, "b": 5.769, "c": 9.947, "beta": 125.29}, "sites": [["Sr", "4e", 0.2435, 0.0303, 0.7496], ["In", "2a", 0, 0, 0], ["Nb", "2d", 0.5, 0, 0.5], ["O", "4e", 0.1909, 0.206, 0.4646], ["O", "4e", 0.2579, 0.7257, 0.4623], ["O", "4e", 0.33, 0.0162, 0.2605]], "relaxed_in": "r²SCAN", "starting_structure": "a measured one from the Crystallography Open Database"}, "ground_state": {"method": "r²SCAN", "program": "our DFT code", "energy_above_hull_meV_per_atom": 0, "magnetic_order": "none"}, "notes_on_the_results": {"notes": ["VASP then ran HSE06 on two of the defect's structures and on the perfect cell, with the atoms held. Those are the states that were stable in r²SCAN or might become so, with any other spin that lay lowest in PBEsol but that neither of the two could hold, and the hybrid hasn't tested any other charge. The valence-band top is the perfect cell's highest level, moved by r²SCAN's step from its k-point to the true top, and the gap of 5.3 eV is HSE06's by our DFT code.", "As the Fermi level rises through the gap, the defect's charge goes from +1 to 0. (+1/0) lies 4.53 eV above the valence-band top and 0.75 eV below the conduction-band bottom. No negative state was found to be stable in the gap (but no starting structure put a second electron into the first one's distortion).", "Counting from the valence-band top, the study from r²SCAN's energies, in the same gap, has (+1/0) at 4.39 eV. That study's energy at a charge of 0 isn't plain r²SCAN's, whose self-interaction tends to spread a carrier. The trapped electron's energy is taken from its orbital, as calculated in the same structure without that carrier.", "At a charge of +1, it has 8 O at 2.42 to 2.81 Å, where Sr had 8 O at 2.52 to 2.86 Å. At a charge of 0, with one unpaired electron and 87% of the atoms' spin on one Nb, it has 8 O at 2.45 to 2.86 Å, where Sr had 8 O at 2.52 to 2.86 Å.", "With self-interaction taken out, the study in r²SCAN traps an electron 0.89 eV from the conduction-band bottom, at a charge of 0. Methods can differ by half an eV or more on such a carrier, even on one structure.", "Where La has a partly filled d or f shell, its levels are less sure, since its structures and spins come from semilocal functionals, and a hybrid too can misplace such a shell. At a charge of −1 the extra electrons spread widely from each of the search's usual starting structures that settled in PBEsol, whose conduction band lies too low. So four distorted starting structures were relaxed again at a k-point where that band lies 0.06 eV higher. None gave a settled structure with those electrons localised in the gap. A DX centre isn't ruled out.", "The remaining notes are on the crystal's structure and ground state.", "Learned potentials relaxed some other structures of this formula and put them higher, and DFT didn't calculate them, so one may still be lower."]}, "run_times": {"this_property": ["Our DFT code, r²SCAN single point (20 atoms, 36 k-points): 15 s on 4 vCPUs (AMD EPYC).", "Our DFT code, HSE06 single point with band energies (20 atoms, 24 k-points, bands at 5 k-points): 77 s on 16 vCPUs (AMD EPYC).", "Our DFT code, r²SCAN single point with band energies (20 atoms, 64 k-points, bands at 4 k-points): 15 s on 4 vCPUs (AMD EPYC).", "Our DFT code, r²SCAN DFPT Γ-point phonons, permittivity and Born charges with their ground state (20 atoms, 36 k-points, further k-points of its own for the field's response): 1.8 min on 16 vCPUs (Intel Xeon).", "pydefect, finite-size charge corrections, 16 runs: 2 to 4 s each on 4 vCPUs, summing to 47 s.", "Its runs, timed or not, include those on the perfect crystal, and the semilocal search for the defect's structures."]}}